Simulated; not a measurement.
{"formula": "Cu4Zn2Ga3", "space_group": "C2/m", "property": "Bader charges", "method": {"name": "r²SCAN, with Bader's analysis of the density", "program": "our DFT code", "known_error": "In our tests on over 100 crystals, our DFT code's and VASP's mean charges of an element differed by 0.01 e in the median, and by about 0.3 e at most, in perchlorates, where our DFT code's match a calculation with all the electrons."}, "notes": ["Sites are numbered by element in the order of the structure's list, and are given only where an element's atoms differ by 0.05 e or more.", "A Bader charge is not an oxidation state: in a salt it's usually smaller, and in an alloy it also counts how the atoms share the space.", "Our own script averages the atoms' charges, and gives any maximum of the density on a bond between two like atoms of a non-metal or metalloid to those atoms.", "Electrons between the atoms, as in an electride, count as an atom's unless the density has a maximum there."], "values": {"mean_charges_e": {"Cu": -0.2, "Zn": 0.13, "Ga": 0.18}, "charges_of_unlike_sites_e": {"Cu1": -0.25, "Cu2": -0.16, "Ga1": 0.15, "Ga2": 0.2}, "mean_basin_volumes_Å3": {"Cu": 13.8, "Zn": 13.4, "Ga": 15.5}}, "structure": {"cell": {"a": 8.337, "b": 3.979, "c": 7.748, "beta": 90.45}, "sites": [["Cu", "4i", 0.0807, 0, 0.6295], ["Cu", "4i", 0.2786, 0, 0.8894], ["Zn", "4i", 0.4014, 0, 0.1837], ["Ga", "2a", 0, 0, 0], ["Ga", "4i", 0.3658, 0, 0.582]], "relaxed_in": "r²SCAN", "starting_structure": "a calculated one from the Alexandria database"}, "ground_state": {"method": "r²SCAN", "program": "our DFT code", "energy_above_hull_meV_per_atom": 120, "magnetic_order": "none"}, "run_times": {"this_property": ["Our DFT code, r²SCAN single point with Bader charges (9 atoms, 800 k-points): 35 s on 16 vCPUs (Intel Xeon)."]}}